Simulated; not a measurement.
{"material": "an amorphous solid of 27.4% PbO, 3.9% Bi₂O₃, 68.7% SiO₂ by moles", "nominal_atomic_percent": {"Bi": 2.75, "O": 62.95, "Pb": 9.78, "Si": 24.52}, "how_its_cells_were_made": "The learned potential PET-MAD-S 1.6 cooled 6 melts of about 100 atoms (starting temperature 3700 to 4300 K) at 82 to 95 K/ps, with its pressure corrected to DFT's, to 45% of their starting temperature, and then to 300 K in a few ps. VASP, in r²SCAN+rVV10 without spin, then relaxed each glass's atoms and volume at 0 K. Springs kept the hot anions from pairing. So fast a quench leaves more disorder than a real glass has, and the composition may really crystallise or unmix.", "cells": 6, "density": {"method": "The volume that VASP's r²SCAN+rVV10 gave after the learned potential's quench.", "known_error": "It was 4% from the measured density (root mean square) in 45 oxide glasses and dense films.", "g_per_cm3": 4.56}, "thermal_conductivity": {"method": "Calculated by the harmonic theory of Allen and Feldman, in r²SCAN+rVV10 without spin, by our plane-wave PAW DFT code. That relaxed each cell's atoms again at its volume, to 0.003 eV/Å, and found its force constants by perturbation theory, at 500 eV and Γ. They were interpolated to 4×4×4 wavevectors, with the long-ranged forces of the Born charges. A mode's diffusivity sums its couplings to the others by the heat flux, and we gave that sum's delta function a Gaussian's standard deviation of 1.2 to 1.3 meV, which is four spacings of the lower half of the modes. The modes have Bose–Einstein statistics, and the structure is frozen at every temperature. Anharmonicity, the long free paths of sound waves, any electrons' heat and a film's interfaces are left out.", "known_error": "It usually reads low, and it failed its check on films. For about 55 bulk oxide glasses at room temperature, it gave a median 0.8 of the measured value, and 0.65 to 1.1 for eight in ten. About a quarter of those were measured as diffusivities, which we multiplied by our own heat capacities. For 19 oxide and nitride films the median was 0.8 too, but that range was 0.5 to 1.6, and it predicted the changes between one laboratory's films no better than assuming none. In–Zn and In–Ga–Zn oxides read 0.45 to 0.75, and no oxide of Hf or Zr could be checked. Other temperatures are nearly unchecked, and the cold values can be much lower still, as Si₃N₄'s was at 100 K.", "numerical_tests": "In tests on three to fourteen oxide cells each, other k-points, a higher cutoff or HSE06 moved the value at 300 K by under 2%. Twice the atoms moved Al₂O₃'s by 2%, and SiO₂'s by −1 ± 8%. VASP's force constants, with our own sum, agreed within 3% in two cells.", "cautions": ["Some of these results are doubtful; see the notes after them."], "at_300_k_w_per_m_k": 0.52, "its_standard_error_over_the_cells": 0.02, "by_cell_at_300_k_w_per_m_k": {"1": 0.449, "2": 0.523, "3": 0.556, "4": 0.495, "5": 0.499, "6": 0.597}, "thermal_diffusivity_at_300_k_mm2_per_s": 0.295, "by_temperature_w_per_m_k": {"100 K": 0.278, "150 K": 0.369, "200 K": 0.434, "250 K": 0.483, "300 K": 0.52, "400 K": 0.572, "500 K": 0.605, "600 K": 0.626}, "notes_on_the_results": {"cautions": ["In cells 3 and 5, some interpolated modes away from Γ are imaginary, and are left out."]}}, "minimum_thermal_conductivity": {"method": "Cahill and Pohl's formula, for comparison, with the speeds of sound from Voigt's averages of VASP's r²SCAN+rVV10 elastic constants. For those a learned potential proposed how the ions follow a strain.", "known_error": "For about 75 oxides and nitrides, the value at 300 K was a median 1.0 times the measured one, and 0.7 to 1.6 for eight in ten. Such cells' Young's moduli average about a fifth under the measured ones, so the speeds are probably a tenth low.", "longitudinal_and_transverse_speeds_km_per_s": [3.53, 2.06], "at_300_k_w_per_m_k": 0.65, "at_high_temperature_w_per_m_k": 0.68}, "thermodynamics": {"method": "Our harmonic sums over the same r²SCAN+rVV10 modes of our DFT code, at constant volume.", "known_error": "They weren't checked against measurements. They leave out anharmonicity, expansion, the glass transition and the configurational entropy.", "heat_capacity_j_per_g_k": {"100 K": 0.176, "150 K": 0.246, "200 K": 0.302, "250 K": 0.348, "300 K": 0.386, "400 K": 0.442, "500 K": 0.479, "600 K": 0.504}, "vibrational_entropy_at_300_k_j_per_k_and_mole_of_atoms": 19.7, "zero_point_energy_mev_per_atom": 87.4}, "vibrations": {"method": "Our sums over the same harmonic r²SCAN+rVV10 modes and Allen–Feldman diffusivities of our DFT code, with the cells pooled. A participation ratio is 1 where all atoms share a mode's energy equally.", "known_error": "They weren't checked against measurements. In four cells of various glasses, VASP's wavenumbers agreed within about 5 cm⁻¹ (root mean square). So small a cell describes the lowest band poorly, and overstates a localised mode's participation ratio.", "columns": ["per cent of the modes", "their mean diffusivity in mm²/s", "per cent of the conductivity at 300 K", "their mean participation ratio at Γ", "per cent of the infrared intensity at Γ, by the Born charges of every cell"], "by_wavenumber_per_cm": {"0 to 100": [14.6, 0.372, 27.5, 0.17, 1.1], "100 to 200": [13.5, 0.342, 22.6, 0.42, 3.1], "200 to 300": [11.4, 0.307, 15.8, 0.39, 2.8], "300 to 400": [12.0, 0.286, 13.9, 0.4, 4.8], "400 to 500": [11.8, 0.264, 11.0, 0.4, 11.5], "500 to 600": [5.2, 0.143, 2.3, 0.25, 3.3], "600 to 700": [3.9, 0.202, 1.9, 0.3, 2.3], "700 to 800": [5.2, 0.188, 1.9, 0.22, 4.4], "800 to 900": [3.7, 0.067, 0.4, 0.11, 8.5], "900 to 1000": [6.8, 0.124, 0.9, 0.14, 23.9], "1000 to 1100": [7.6, 0.214, 1.4, 0.19, 24.5], "1100 to 1200": [3.8, 0.186, 0.5, 0.1, 8.7], "1200 to 1300": [0.5, 0.081, 0.0, 0.03, 1.1]}}, "dielectric_response": {"method": "Perturbation theory in r²SCAN+rVV10 by our DFT code, on a shifted 2×2×2 mesh, with the ions' part from the harmonic modes at Γ. One soft mode can dominate that part in a cell, so these are medians over every cell.", "known_error": "These weren't themselves checked against measurements. In 356 oxide cells both constants were a median 2% above those of a method in VASP, whose static constant erred by about 25% against measured oxides. That one was 1.6 to 1.8 times too high for five of nine films with much La or Zr, and only 0.4 to 0.6 of the four highest measured constants, those of Nb₂O₅, SrTa₂O₆, LaLuO₃ and a bismuth borate.", "electronic_dielectric_constant": 2.95, "static_dielectric_constant": 9.54, "mean_born_charges_e": {"Bi": 3.54, "O": -1.88, "Pb": 2.71, "Si": 3.34}}, "run_times": ["r²SCAN+rVV10 relaxation, perturbation theory with a field and Allen–Feldman sums in our DFT code, 6 runs (97 to 102 atoms): 530 to 740 s each on 16 vCPUs (AMD EPYC)."]}